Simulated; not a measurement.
{"fragment": "SiHI2", "formula": "SiHI2", "covered_by": "dmap*, 3 in the cell, or 1.9 a nm²", "abbreviations": {"dmap": "1-dimethylamino-2-propoxide, C5H12NO"}, "face": "NiSi(111)", "about": "Part of a network of reactions for the thermal atomic layer deposition of NiSi on itself. The slab was cut from the crystal at rev-vdW-DF2's lattice (a = 5.156, b = 3.364, c = 5.600 Å), and is 8.2 Å thick, with its lowest 57% of atoms held and Ni and Si outermost. In rev-vdW-DF2 it had the lowest surface energy, by only 1 to 3%, of 39 endings of 9 low-index faces that aren't polar, each in its smallest cell, at chemical potentials midway between those of the film's equilibria with its two neighbouring solids. In rev-vdW-DF2's tests of this slab with Cl, CO and an adatom, a finer k-mesh than the energies' moved an energy of adsorption by up to 0.01 eV (0.8%), a wider cell (where the site was the same) by 0.009 eV (0.7%), and more held layers by 0.03 eV (2.3%), where the percentages are of those energies' mean size.", "method": "Plane-wave PAW DFT in our DFT code. rev-vdW-DF2 made the structures and vibrations, from starts that learned potentials proposed, and r²SCAN+rVV10, optB88-vdW and RPBE are single points on those structures. optB88-vdW is close kin to rev-vdW-DF2, so their agreement shows little. RPBE has no dispersion, so it binds large fragments too weakly, to the slab and to each other. A star marks what is adsorbed. Energies are electronic, with no zero-point energy unless they say so. PET-MAD ran with D3 dispersion. The slab is Ni56Si64, with its lowest 68 atoms held, in a cell of 1.54 nm² by 25 Å, with a dipole correction. Its k-mesh is 2×2 shifted for structures and 3×3 shifted for energies, which are extrapolated from a Gaussian smearing of 0.2 eV. Each energy had a search for lower electronic states. rev-vdW-DF2's also tested for a magnet, and the other methods have spin only where it found one. In a bond or a structure the slab's atoms are marked (s) and the layer's (l), and z is from the slab's highest atom under the layer alone. Atoms count as bonded within 1.22 times the sum of their covalent radii plus 0.1 Å, and hollows of different stacking aren't told apart. Wavenumbers are with the slab held still, so by the reduced mass the stretch of a bond to one of its atoms is too low, by up to about half where that atom is much the lighter. The layer is held still too, so the stretch of a heavy atom's bond to one of its light atoms can be several times too low. The layer's copies are spectators, and whatever the equation names is added to them. Every structure has that same count, which stay whole on the slab but are arranged anew, and its energy is taken against the layer alone, as its own search arranged it, which needn't be the lowest way. What is added can squeeze the spectators into the rest of a small cell, which can cost more than on a wide face at this coverage. Only a metal atom that is added, bare or in a complex, may bond to spectators, and not if one of its ligands is their like. Any other bond to one counts as another species, and so as another step. Whether such a layer would form, or last at a process's temperature, isn't tested here.", "the_layer_alone_in_rev-vdW-DF2": {"copies_by_their_bonds": {"N to 1 Si; O to 1 Si": 3}}, "known_errors": ["Against 9 binding energies of H, O and small molecules on Ru, Rh and Ir, derived from measurements, the mean absolute error was 0.33 eV (29% of the mean size) in rev-vdW-DF2, 0.49 (43%) in r²SCAN+rVV10, 0.33 (29%) in optB88-vdW and 0.29 (25%) in RPBE. In rev-vdW-DF2, all of them were too strong. RPBE's error is mostly that of NH₃ and two alkanes, which it binds too weakly or not at all. In rev-vdW-DF2, 7 differences between them of over 0.2 eV (0.61 on average) were 25% off, and 100% had the right sign. So rev-vdW-DF2 missed our pass mark (0.2 eV and 25%, with differences under 50% off and 85% right in sign). Trends between faces are barely tested. No measured case had a halogen, a precursor or a large ligand, or was on Mo or a compound.", "That check is of clean faces. Among spectators only two values were checked, water's binding among O on Ru and CO's barrier to burning among O on Rh (with 0.44 of a layer, against the measured 0.5), and the mean absolute error was 0.18 eV (20% of the mean size) in rev-vdW-DF2, 0.33 (37%) in r²SCAN+rVV10, 0.18 (21%) in optB88-vdW and 0.27 (30%) in RPBE. These are too few for a pass.", "A lower arrangement may exist. A fragment that is no step's reactant has seldom had such a start.", "Of 161 random states and tops on covered faces, a search twice as long from another seed found one lower by over 0.1 eV for 29 (18%), by 1.12 eV at most, and only a higher one for 25. It found one for 1 of the 2 that had none.", "In 14 random cases with no spin in the narrower cells, VASP's r²SCAN+rVV10 gave the saddles' heights over their two ends within 0.008 eV of this program's on average (1.0% of their mean size), and 0.04 eV at worst."], "search": "The learned potential PET-MAD relaxed 64 starts, and then 32 changes to the lowest. Some were set aside, as it broke up (9 starts). Another learned potential relaxed the lowest again. DFT relaxed 2 of the proposed structures.", "reaction": "2 HI(g) + SiH4(g) → SiHI2* + 2.5 H2(g)", "its_energy_eV": {"covered": {"rev-vdW-DF2": -2.75, "r²SCAN+rVV10": -3.04, "optB88-vdW": -2.91, "RPBE": -0.87, "range": "2.17 eV, 91% of their mean size (0.29 eV without RPBE)", "signs": "agree"}, "clean": {"rev-vdW-DF2": -2.79, "r²SCAN+rVV10": -2.93, "optB88-vdW": -2.8, "RPBE": -1.67}}, "rise_from_the_clean_face_eV": {"rev-vdW-DF2": 0.04, "r²SCAN+rVV10": -0.1, "optB88-vdW": -0.11, "RPBE": 0.8, "range": "0.91 eV, 347% of their mean size (0.15 eV without RPBE)", "signs": "differ"}, "in_rev-vdW-DF2": {"bonded": "Si to 1 Si", "bonded_on_the_clean_face": "Si to 1 Ni; I to 1 Si", "bonds_to_the_slab_Å": {"Si2–Si(s)": [2.37]}, "own_bonds_Å": {"I1–Si2": 2.54, "Si2–H3": 1.5, "Si2–I4": 2.53}, "bader_charge_e": -0.43, "bader_charges_e": {"I1": -0.52, "Si2": 1.22, "H3": -0.62, "I4": -0.49}, "work_function_eV": {"the_layer_alone": 2.56, "with_it": 3.15}, "wavenumbers_cm-1": "25 36 46 52 62 90 216 308 331 617 693 2120", "to_the_nearest_spectators_Å": ["I1–H(l) 3.02", "Si2–O(l) 3.09", "I4–H(l) 3.12"], "structure_Å": "I1 0.00 0.00 3.43; Si2 -1.94 -1.09 2.22; H3 -3.05 -0.18 2.62; I4 -2.35 -3.18 3.59; Si(s) -1.52 -1.56 -0.06; H(l) 1.97 1.88 2.11; O(l) -4.79 -1.90 1.32; H(l) -1.56 -5.87 2.24"}, "notes": ["Some of the clean face's values are from a cell of another width."], "doubts": ["Some of these results are doubtful; see the notes after them."], "notes_on_the_results": {"doubts": ["In rev-vdW-DF2 1 of 5 starts of SiHI2* on the clean face didn't stay as they were. The lowest of those became SiI2* + H*, 0.13 eV below the given state, which may be short-lived."]}, "run_times": ["a search for a fragment's layers with the learned potential PET-MAD (272 atoms): 9,160 s on 16 vCPUs (AMD EPYC).", "anneals by molecular dynamics, and relaxations with a learned potential, and not DFT (177 atoms): 153 s on one shared H100.", "relaxations with a learned potential, and not DFT, 2 runs (177 to 181 atoms): 2 s each on one shared H100.", "rev-vdW-DF2 relaxation of a slab in our DFT code, 6 runs (177 to 181 atoms): 172 to 348 s each on 16 vCPUs (AMD EPYC, Intel Xeon).", "rev-vdW-DF2 single point on a slab in our DFT code, with a search for lower electronic states, 4 runs (177 to 181 atoms): 55 to 1,141 s each on 16 vCPUs (AMD EPYC, Intel Xeon).", "a search for a fragment's poses with the learned potential PET-MAD (124 atoms): 682 s on 16 vCPUs (AMD EPYC).", "a search for a fragment's poses among spectators with the learned potential PET-MAD (181 atoms): 816 s on 16 vCPUs (AMD EPYC).", "r²SCAN+rVV10 single point on a slab in our DFT code, with a search for lower electronic states, 2 runs (177 to 181 atoms): 720 to 900 s each on 16 vCPUs (Intel Xeon).", "optB88-vdW single point on a slab in our DFT code, with a search for lower electronic states, 2 runs (177 to 181 atoms): 99 to 256 s each on 16 vCPUs (AMD EPYC, Intel Xeon).", "RPBE single point on a slab in our DFT code, with a search for lower electronic states, 2 runs (177 to 181 atoms): 95 to 212 s each on 16 vCPUs (AMD EPYC, Intel Xeon).", "rev-vdW-DF2 force constants of an adsorbate by finite differences in our DFT code (181 atoms): 619 s on 16 vCPUs (AMD EPYC)."]}